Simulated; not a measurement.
{"what": "the O 1s XPS line, atom by atom", "series": ["the O 1s line in this stack, by the atom's bonds and depth, with typical atoms of the commonest and the most unlike bondings", "the core lines of amorphous Al₂O₃ between electrodes, by the electrode", "the O 1s line of O in each bonding at an interface, from that of the amorphous Al₂O₃ there, by the stack"], "stack": "amorphous Al₂O₃ between W(110) electrodes", "model": "The clean cell has 245 atoms and an area of 114 Å², with sides of 10.4 and 11.0 Å. It repeats the electrode and the oxide with no vacuum, so it's a shorted capacitor with two interfaces, whose outer planes of metal are 18.2 Å apart. The electrode is 5 atomic planes of bcc W(110). It has r²SCAN's lattice. The oxide has its exact formula, with no further oxygen for the electrode. So thin a glass lies partly in layers along the electrodes. The learned potential PET-MAD melted the oxide and cooled it over 19 ps to its bulk's density, with springs that kept the electrode whole and the layers from mixing. r²SCAN took the lowest of 3 such stacks, tried 42 local disturbances on it (none of the last round lowered it by over 0.06 eV), and relaxed its atoms and period. It is one model, and a real interface has many structures. A barrier comes from a straight line through the oxide's inner potentials, extended towards the metal, though in a glass they can bend. ", "method": "XPS binding energies by ΔSCF in VASP 6.6.1, with plane waves to 420 eV and PAW potentials, in the meta-GGA r²SCAN, the meta-GGA LAK and the GGA PBEsol, each self-consistent. A binding energy is the total energy with one core electron taken from one atom, less the ground state's, with the atoms held. The valence electrons relax about the hole. The hole is spherical and has no spin, and the other core electrons are frozen, so there are no multiplets, spin–orbit splittings, satellites or widths. The structures were relaxed beforehand in our DFT code's r²SCAN. The runs have the one k-point (¼, ¼, 0), 0.2 eV of Gaussian smearing and no spin. The electron goes to the Fermi level, so the cell stays neutral. The hole's periodic images are removed by this study's own model of a Gaussian charge between grounded plates, with the oxide's calculated optical permittivity. The metal's electrons screen the hole, partly on its own atom, whose gain is counted in the bands within about 1 eV of the Fermi level. Holes are made only in the metal and within about 5.5 Å of it, since in so small a cell a further one and its images can pull the oxide's conduction band down to the Fermi level. The PAW files are Al_GW, O and W_sv_GW. Where mixing didn't settle, a run went on by direct minimisation, and any error from FEXCP is that first try's.", "known_errors": "Against measurements, this study's HSE06 values (r²SCAN's at metals) were off on average by 0.32 eV (28.4%) in 55 shifts of atoms at interfaces or defects (with the right sign in 50 of the 51 of 0.3 eV or more), 0.33 eV (12.1%) in 16 shifts between layers (with the right sign in 16 of the 16 of 0.3 eV or more) and 0.42 eV (42% of a typical shift of 1 eV) in 38 lines counted from another element's or from a metal's Fermi level. Our marks are 25% with nine right signs in ten for each of the first two groups, and 0.5 eV for the third. By those, the first misses. Without GeO₂'s values, whose miss led us to change Ge's PAW file, the first group was 0.29 eV (26.6%) off, and the first misses. 49 more measured values have no calculated one. A measured peak's assignment to a bonding is itself often inferred, and some were measured on another shell, as Ga's and Ge's 3d. Of the shifts in the first two groups, O's 12 were 0.50 eV (32.1%) off. As a test of the frozen core, HSE06's shifts between gas molecules were set against all-electron ΔSCF in PySCF: O 1s was, on average over 15 shifts, 0.02 eV (1%) off. The oxide's binding energies include this model's interface dipole, and are probably too high: against 18 measurements, such stacks' barriers for electrons in our DFT code's HSE06 were 0.8 eV off on average (25%) with oxidised interfaces and 1.3 eV (42%) with stoichiometric ones, mostly too low. In r²SCAN, in two stacks on Ru, a 4 × 4 mesh of k-points lowered the metal's line by 0.12 to 0.13 eV, which can be most of a metal atom's shift, and six of the oxide's by up to 0.06 eV (6% of a shift of 1 eV). In four stacks, twice the area moved eight of the oxide's lines by −0.07 to +0.12 eV. It raised most those whose hole draws part of an electron into the oxide, as happens where the barrier is low. ", "conventions": "A shift is positive where the binding energy is higher, and counts from a layer's mean line in the clean stack: O 1s from that of the amorphous Al₂O₃. A mean line is that of the layer's regular inner atoms, with their mean initial state and the mean screening of up to three of them. In the oxide they are those 3 to 5.5 Å from the metal, which screens them more than it would a thick film, and so unevenly that this zero is uncertain by a few tenths of an eV. A shift's initial-state part is that of the core's Kohn–Sham level in the ground state, and its final-state part is the rest, which comes from how the hole is screened. Each binding energy is calculated as a difference from the same line in a gas, and put on an absolute scale by the measured O 1s at 539.9 eV in H₂O (as given in Huang, J. Chem. Theory Comput., 20, 7990, 2024). A shift uses no measured value. Bader charges are our DFT code's, in r²SCAN, without the hole. Atoms keep their numbers in the clean stack. A depth counts from the plane that divides two layers, which an interface's own atoms can lie on either side of.", "mean_lines": [{"line": "O 1s", "layer": "amorphous Al₂O₃", "inner_atoms": 32, "of_which_a_hole_counts_in_the_mean": 3, "shift_eV": "the zero", "O 1s binding energy from the Fermi level, eV": {"r²SCAN": 532.0, "LAK": 531.98, "PBEsol": 532.0}, "standard_deviation_of_their_initial_state_shifts_in_PBEsol_eV": 0.39, "part of the line that is screening by the other layers, in the continuum model, eV": -0.49}], "atoms_with_a_hole": [{"atom": "O118", "place": "1.5 Å into the amorphous Al₂O₃ from the electrode's outer plane at interface 1", "bonds_angstrom": {"Al105": 1.833, "W77": 2.016, "W76": 2.079}, "bond_angles_degrees": [86, 108, 118], "bader_charge": -1.41, "O 1s shift, eV": {"r²SCAN": -1.38, "LAK": -1.46, "PBEsol": -1.17}, "parts_of_PBEsol's_shift_eV": {"initial_state": 0.39, "final_state": -1.56}, "O 1s binding energy from the Fermi level, eV": {"r²SCAN": 530.62, "LAK": 530.53, "PBEsol": 530.83}, "its_gain_of_electrons_with_the_hole_in_r²SCAN": -0.03}, {"atom": "O244", "place": "3.5 Å into the amorphous Al₂O₃ from the electrode's outer plane at interface 1", "bonds_angstrom": {"Al165": 1.793, "Al102": 1.808, "Al188": 1.822}, "bond_angles_degrees": [101, 116, 138], "bader_charge": -1.73, "O 1s shift, eV": {"r²SCAN": -0.61, "LAK": -0.6, "PBEsol": -0.56}, "parts_of_PBEsol's_shift_eV": {"initial_state": -0.52, "final_state": -0.04}, "O 1s binding energy from the Fermi level, eV": {"r²SCAN": 531.39, "LAK": 531.38, "PBEsol": 531.43}, "its_gain_of_electrons_with_the_hole_in_r²SCAN": 0.0}, {"atom": "O147", "place": "5.2 Å into the amorphous Al₂O₃ from the electrode's outer plane at interface 1", "bonds_angstrom": {"Al204": 1.778, "Al198": 1.791, "Al163": 1.875}, "bond_angles_degrees": [109, 119, 121], "bader_charge": -1.73, "O 1s shift, eV": {"r²SCAN": 0.63, "LAK": 0.67, "PBEsol": 0.55}, "parts_of_PBEsol's_shift_eV": {"initial_state": 0.32, "final_state": 0.23}, "O 1s binding energy from the Fermi level, eV": {"r²SCAN": 532.63, "LAK": 532.65, "PBEsol": 532.55}, "its_gain_of_electrons_with_the_hole_in_r²SCAN": 0.0}, {"atom": "O95", "place": "4.0 Å into the amorphous Al₂O₃ from the electrode's outer plane at interface 2", "bonds_angstrom": {"Al119": 1.846, "Al104": 1.846, "Al178": 1.856}, "bond_angles_degrees": [94, 128, 132], "bader_charge": -1.73, "O 1s shift, eV": {"r²SCAN": -0.12, "LAK": -0.11, "PBEsol": -0.14}, "parts_of_PBEsol's_shift_eV": {"initial_state": 0.05, "final_state": -0.19}, "O 1s binding energy from the Fermi level, eV": {"r²SCAN": 531.88, "LAK": 531.87, "PBEsol": 531.86}, "its_gain_of_electrons_with_the_hole_in_r²SCAN": 0.0}, {"atom": "O81", "place": "3.7 Å into the amorphous Al₂O₃ from the electrode's outer plane at interface 2", "bonds_angstrom": {"Al197": 1.87, "Al122": 1.95, "Al131": 2.025, "Al148": 2.049}, "bader_charge": -1.73, "O 1s shift, eV": {"r²SCAN": 0.18, "LAK": 0.19, "PBEsol": 0.19}, "parts_of_PBEsol's_shift_eV": {"initial_state": 0.34, "final_state": -0.15}, "O 1s binding energy from the Fermi level, eV": {"r²SCAN": 532.18, "LAK": 532.18, "PBEsol": 532.19}, "its_gain_of_electrons_with_the_hole_in_r²SCAN": 0.0}, {"atom": "O125", "place": "2.3 Å into the amorphous Al₂O₃ from the electrode's outer plane at interface 2", "bonds_angstrom": {"Al136": 1.767, "W7": 1.885}, "bond_angles_degrees": [150], "bader_charge": -1.39, "O 1s shift, eV": {"r²SCAN": -1.36, "LAK": -1.35, "PBEsol": -1.22}, "parts_of_PBEsol's_shift_eV": {"initial_state": 0.18, "final_state": -1.4}, "O 1s binding energy from the Fermi level, eV": {"r²SCAN": 530.64, "LAK": 530.64, "PBEsol": 530.78}, "its_gain_of_electrons_with_the_hole_in_r²SCAN": -0.02}, {"atom": "O111", "place": "2.1 Å into the amorphous Al₂O₃ from the electrode's outer plane at interface 2", "bonds_angstrom": {"Al173": 1.807, "Al96": 1.813, "W13": 2.124}, "bond_angles_degrees": [89, 120, 148], "bader_charge": -1.59, "O 1s shift, eV": {"r²SCAN": -1.55, "LAK": -1.63, "PBEsol": -1.36}, "parts_of_PBEsol's_shift_eV": {"initial_state": -0.27, "final_state": -1.09}, "O 1s binding energy from the Fermi level, eV": {"r²SCAN": 530.45, "LAK": 530.35, "PBEsol": 530.64}, "its_gain_of_electrons_with_the_hole_in_r²SCAN": -0.03}, {"atom": "O83", "place": "1.5 Å outside the electrode's outer plane at interface 2", "bonds_angstrom": {"Al197": 1.823, "W8": 2.194, "W11": 2.206, "W4": 2.282}, "bader_charge": -1.45, "O 1s shift, eV": {"r²SCAN": -0.57, "LAK": -0.62, "PBEsol": -0.4}, "parts_of_PBEsol's_shift_eV": {"initial_state": 1.08, "final_state": -1.48}, "O 1s binding energy from the Fermi level, eV": {"r²SCAN": 531.43, "LAK": 531.36, "PBEsol": 531.59}}], "agreement_of_the_functionals_on_those_shifts": {"margin": 0.1, "all methods": {"on_each_atom's_sign": {"agree": 8, "disagree": 0}, "on_each_pair's_order": {"agree": 26, "disagree": 0, "too_close_to_tell": 2}}, "LAK against r²SCAN": {"on_each_atom's_sign": {"agree": 8, "disagree": 0}, "on_each_pair's_order": {"agree": 26, "disagree": 0, "too_close_to_tell": 2}, "mean_difference": -0.0162, "mean_absolute_difference_as_percent_of_the_mean_size": 4.5, "mean_absolute_difference_in_changes_between_atoms_as_percent_of_their_mean_size": 5.5}, "PBEsol against r²SCAN": {"on_each_atom's_sign": {"agree": 8, "disagree": 0}, "on_each_pair's_order": {"agree": 26, "disagree": 0, "too_close_to_tell": 2}, "mean_difference": 0.0837, "mean_absolute_difference_as_percent_of_the_mean_size": 13.6, "mean_absolute_difference_in_changes_between_atoms_as_percent_of_their_mean_size": 13.6}}, "PBEsol's initial-state shifts of all the O atoms, with no hole": [{"layer": "amorphous Al₂O₃", "bonded_to": "two Al", "atoms": 1, "mean_eV": -0.55}, {"layer": "amorphous Al₂O₃", "bonded_to": "three Al", "atoms": 68, "mean_eV": -0.06, "range_eV": [-0.66, 0.66]}, {"layer": "amorphous Al₂O₃", "bonded_to": "four Al", "atoms": 17, "mean_eV": 0.27, "range_eV": [-0.5, 0.86]}, {"layer": "amorphous Al₂O₃", "bonded_to": "three Al and one W", "atoms": 1, "mean_eV": -0.33}, {"layer": "amorphous Al₂O₃", "bonded_to": "two Al and one W", "atoms": 2, "mean_eV": -0.27, "range_eV": [-0.27, -0.27]}, {"layer": "amorphous Al₂O₃", "bonded_to": "one Al and one W", "atoms": 1, "mean_eV": 0.18}, {"layer": "amorphous Al₂O₃", "bonded_to": "two W and one Al", "atoms": 1, "mean_eV": 0.39}, {"layer": "amorphous Al₂O₃", "bonded_to": "three W and one Al", "atoms": 8, "mean_eV": 0.96, "range_eV": [0.78, 1.19]}], "median minutes for one hole on 32 CPUs, with each functional starting from the last one's orbitals": {"PBEsol": 12.6, "r²SCAN": 5.9, "LAK": 11.6}, "run_times": ["single points of the ground state in VASP, in PBEsol, then r²SCAN, then LAK (245 atoms): 1,603 s on 32 vCPUs (AMD EPYC).", "single points with a core hole in VASP, in PBEsol, then r²SCAN, then LAK, 8 runs (245 atoms): 1,018 to 2,616 s each on 32 vCPUs (AMD EPYC, Intel Xeon)."]}